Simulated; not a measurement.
{"formula": "LaRh5P2", "space_group": "Immm", "property": "optical response and colour of a metal", "method": {"name": "r²SCAN", "program": "dft", "known_error": "In our tests on 21 metals, its reflectance near 633 nm missed the measured one by 4 percentage points in the median, but by 19 to 28 in copper, TiN and AuAl₂, and in an earlier test by 38 in VN."}, "notes": ["The spectrum is that of independent particles, without local fields or spin–orbit coupling. The free electrons' damping isn't calculated, but taken as 0.1 eV. The transitions between bands are smeared by 0.1 eV, and their lifetimes, which would smooth peaks and dips, are left out.", "A reflectance is a flat surface's at normal incidence, and the colour is that of its mirror reflection in daylight. They and ε are means over polarisations. The film is free-standing and has that mean ε, and the sunlight is AM1.5G. The sphere is far smaller than the wavelength, and a value for a range is a mean over photon energy.", "r²SCAN misplaces the f levels of La, so the transitions from or to them are unreliable.", "The lowest plasmon is taken as the first energy at which ε₁ rises through zero with an ε₂ under 2, or under 5 if that zero is sharp. The strongest peak of energy loss can lie far higher. Over 8 eV ε₁ often grazes zero, so the plasmon can be many eV wide, and another zero could have counted. Its energy hasn't been tested against measurement."], "values": {"unscreened_plasma_energy_of_free_electrons_eV": 3.64, "least_unscreened_plasma_energy_over_polarisations_eV": 3.17, "polarisation_of_plasmon_and_onset": "along a", "lowest_plasmon_eV": 16.05, "interband_onset_eV": null, "reflectance_percent": {"450 nm": 53, "550 nm": 55, "633 nm": 56, "650 nm": 56}, "permittivity_at_633_nm": {"ε1": -0.02, "ε2": 24}, "interband_ε2": {"0.5 eV": 37, "0.75 eV": 33, "1 eV": 39, "1.25 eV": 39, "1.5 eV": 34, "2 eV": 23, "3 eV": 15, "5 eV": 7.7}, "plasmonic_quality_−ε1/ε2_at_633_nm": 0.0, "colour_CIELAB": {"L*": 79, "a*": 1, "b*": 1, "C*": 1}, "sunlight_absorbed_by_an_opaque_piece_percent": 42, "daylight_through_a_10_nm_film_percent": 21, "width_of_hyperbolic_range_eV": 0.0, "absorption_of_a_small_sphere_in_water_um2_per_um3": {"400 to 700 nm": 14, "700 to 1350 nm": 4.1}, "mean_interband_ε2_from_800_to_2500_nm": 36}, "structure": {"cell": {"a": 3.934, "b": 6.731, "c": 9.495}, "sites": [["La", "2a", 0, 0, 0], ["Rh", "2d", 0.5, 0, 0.5], ["Rh", "8l", 0, 0.1999, 0.3482], ["P", "4j", 0.5, 0, 0.2618]], "relaxed_in": "r²SCAN", "starting_structure": "a calculated one from the Alexandria database"}, "ground_state": {"method": "r²SCAN", "program": "dft", "energy_above_hull_meV_per_atom": 1, "magnetic_order": "none"}, "notes_on_the_results": {"notes": ["The free electrons' plasma energy is 3.64 eV (4.2 along a, 3.2 along b and 3.5 along c). The plasmon is given for light polarised along a, where the crystal conducts best. That polarisation's ε₁ first rises through zero at 0.91 eV, but with an ε₂ of 23 that is too damped to count as a plasmon. The lowest zero that is sharp, or has little loss, is the plasmon at 16.05 eV.", "Up to 8 eV, the mean ε₂ of the transitions between bands has a local peak of 39 at 1.2 eV. For light polarised along a, the ε₂ of the transitions between bands is already over 1 at 0.3 eV, the lowest energy that is looked at, so no onset is given. A clear window, in which it stays under 1 just above the plasmon, is looked for only where the plasmon lies under 5 eV.", "At 633 nm, by axis, ε is −0.38 + 20i along a, −1.7 + 26i along b and 2.0 + 25i along c. Depending on the polarisation, it reflects 54% along a, 59% along b and 56% along c, a contrast of 6 points by the unrounded values.", "The absorption of a small sphere of it in water has no strong, clear peak between 0.5 and 5 eV, but rises to 59 μm² per μm³ by 5 eV. The sphere's plasmon needs ε₁ near −3.5 and a small ε₂.", "From 3.79 eV to 8 eV, the highest that is looked at, ε₁ is negative for one polarisation and positive for another, and that is the widest of several such stretches. But to count as hyperbolic it has to be larger in size than ε₂ in both, and no such range is 0.05 eV wide. Within that stretch it comes nearest at 7.40 eV, where ε is 0.62 + 5.0i along a, −1.5 + 5.6i along b and 0.82 + 5.1i along c."]}, "run_times": {"this_property": ["r²SCAN single point with independent-particle optics (8 atoms, 540 k-points, 76 empty bands): 40 min on 4 vCPUs (AMD EPYC)."]}}